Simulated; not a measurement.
{"formula": "Zn2Mo3O8", "space_group": "P6_3mc", "property": "the gap and the moments in a hybrid functional", "method": {"name": "a hybrid functional, starting from the crystal as relaxed in r²SCAN+U (U = 2.7 eV on Mo)", "program": "dft", "settings": {"hybrid": "r2SCANh"}, "run_in": "r²SCANh", "as_run": ["The DFT code calculated the crystal as relaxed in r²SCAN+U, with no atom moved, in r²SCANh, which has 10% exact exchange at every range, with the rest of exchange and correlation from r²SCAN."], "in_general": "Bands and any moments are made self-consistent in the hybrid from the ground state's magnetic order, with atoms held and without spin–orbit coupling. The less a crystal screens, the more exact exchange it needs. In our tests against 125 nonmagnetic solids' measured gaps, HSE06 was mostly nearer where PBE0 gave under 5 eV, which averaged 0.5 too wide. PBE0 was nearer above. Beyond 6.5 eV both fell short. The DFT code gives the levels and the moments, and our own scripts find the band edges among them."}, "structure": {"cell": {"a": 5.773, "c": 9.91}, "sites": [["Zn", "2b", "1/3", "2/3", 0], ["Zn", "2b", "1/3", "2/3", 0.4318], ["Mo", "6c", 0.1454, 0.8546, 0.6982], ["O", "2a", 0, 0, 0.0554], ["O", "2b", "1/3", "2/3", 0.8039], ["O", "6c", 0.1669, 0.8331, 0.3146], ["O", "6c", 0.4882, 0.5118, 0.5831]], "relaxed_in": "r²SCAN+U (U = 2.7 eV on Mo)", "starting_structure": "a measured one from the Crystallography Open Database"}, "values": {"band_gap_by_r²SCANh_in_eV": 2.68}, "notes_on_the_results": {"notes": ["The DFT code calculated the crystal as relaxed in r²SCAN+U, with no atom moved, in r²SCANh, which has 10% exact exchange at every range, with the rest of exchange and correlation from r²SCAN.", "Band gap (r²SCANh): 2.68 eV, direct, at M. The valence bands are as high at a point near k = (0.45, 0.09, 0), to within 0.01 eV. r²SCAN+U's own gap is 2.40 eV, and direct. Here k is in the reciprocal axes of the conventional cell."]}, "run_times": {"this_calculation": ["r²SCANh single point with band energies (26 atoms, 48 k-points, bands at 5 k-points): 45 s on 16 vCPUs (AMD EPYC)."]}}